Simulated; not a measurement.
{"material": "amorphous Ti₆₂Ta₃₈ oxide", "family": "optical oxide films and glasses", "design": {"base": "Ta", "second": "Ti", "second_percent": 62, "third": null, "third_percent": 0, "fourth": null, "fourth_percent": 0}, "nominal_atomic_percent": {"O": 68.65, "Ta": 11.91, "Ti": 19.44}, "method": "The learned potential PET-MAD-S 1.6 cooled 6 melts of about 100 atoms (starting temperature 3800 to 4400 K) at 84 to 97 K/ps, with its pressure corrected to DFT's, to 45% of their starting temperature, and then to 300 K in a few ps. r²SCAN+rVV10 then relaxed each glass's atoms and volume at 0 K. Springs kept the hot anions from pairing. So fast a quench leaves more disorder than a real glass has, and the composition may really crystallise or unmix. VASP then calculated the cells in r²SCAN+rVV10 at one k-point, without spin. A cell counts as relaxed if no force is over 0.15 eV/Å. A learned potential proposes how the ions follow a strain or a field, and directions in which it slides are pinned. That can leave one cell's modulus a fifth too high. The moduli are Voigt's averages, an upper bound. Neighbours are counted within 1.32 times the cation's usual distance to its three nearest anions, and their means are over the cations. The mean bond length averages each kind of bond's median. The formation energy is from the elements' crystals and molecules, whose runs had their own cutoff and k-meshes, with no correction. The electrons' responses are plain r²SCAN's. The spectrum is of independent electrons on a finer mesh, with the empty bands raised by HSE06's shift. Tauc's line is fitted where α is 30,000 to 200,000 per cm, and no gap is given where it ends well below the cells' lowest transitions. The index is at 633 nm, from ε∞ in a finite field, with that spectrum's dispersion.", "check_against_measurements": {"summary": "Against measurements on dense films and bulk glasses of oxides and oxynitrides, this method's mean error, and its root-mean-square error in a change, were: density 1% low and 5% (45 cases); Young's modulus 18% low and 21% (29 cases); index 1% high and 3% (34 cases); dielectric constant κ 3% low and 37% (76 cases); Tauc gap 13% low and 23% (31 cases, and 1 with no value). Over amorphous materials of all sorts, they were 1% high and 2% for 50 bond lengths, and 1% high and 13% for 53 coordination numbers. No formation energy or thermal conductivity was compared.", "properties": {"density": {"bar": "met", "least_change_taken_as_resolved": "12%"}, "Young's modulus": {"bar": "missed, with an error in a change of 21% (23% among films), against a bar of 11% and 64% for predicting no change", "least_change_taken_as_resolved": "26%"}, "refractive index": {"bar": "missed, with an error in a change of 4.1% among films, against a bar of 3.5% and 19% for predicting no change", "least_change_taken_as_resolved": "7%"}, "dielectric constant κ": {"bar": "missed, with an error in a change of 37% (45% among films), against a bar of 15% and 90% for predicting no change", "least_change_taken_as_resolved": "57%"}, "Tauc gap": {"bar": "missed, with an error in a change of 23%, against a bar of 9% and 39% for predicting no change", "least_change_taken_as_resolved": "26%"}, "mean bond length": {"bar": "missed, with an error in a change of 2.7% among films, against a bar of 2% and 22% for predicting no change", "least_change_taken_as_resolved": "4%"}, "mean coordination number": {"bar": "missed, with an error in a change of 13% (15% among films), against a bar of 10% and 69% for predicting no change", "least_change_taken_as_resolved": "17%"}}}, "density_g_per_cm3": {"mean": 5.716, "standard_error": 0.054, "cells": 6}, "youngs_modulus_gpa": {"mean": 105.786, "standard_error": 8.032, "cells": 6}, "refractive_index": {"mean": 2.319, "standard_error": 0.016, "cells": 4}, "static_dielectric_constant": {"mean": 26.311, "standard_error": 0.745, "cells": 4}, "tauc_gap_ev": {"mean": 4.071, "standard_error": 0.046, "cells": 4}, "mean_coordination": {"mean": 5.661, "standard_error": 0.045, "cells": 6}, "mean_bond_length_angstrom": {"mean": 1.951, "standard_error": 0.005, "cells": 6}, "formation_energy_ev_per_atom": {"mean": -3.175, "standard_error": 0.004, "cells": 6}, "reuss_lower_bound_on_youngs_modulus_gpa": 87.117, "neighbours": {"O": {"Ta": {"number": 1.056, "median_distance_angstrom": 1.985}, "Ti": {"number": 1.529, "median_distance_angstrom": 1.928}}, "Ta": {"O": {"number": 6.069, "median_distance_angstrom": 1.985}}, "Ti": {"O": {"number": 5.41, "median_distance_angstrom": 1.928}}}, "spectrum": {"note": "Near and below the gap it includes the defect states that so fast a quench leaves.", "photon_energy_ev": [3.1, 3.6, 4.1, 4.6, 5.1, 5.6, 6.1, 6.6, 7.1], "epsilon_2": [0.0, 0.0, 0.043, 0.996, 3.467, 5.836, 6.438, 6.391, 6.031]}, "notes_on_the_results": {"remarks": ["HSE06's highest filled and lowest empty levels at Γ, which may be a defect's, lie 4.08, 4.00, 4.14, 4.11 eV apart in the cells. It puts the six levels on each side of the gap 1.18 eV further apart, on average, than r²SCAN does.", "Tauc's line is fitted to the cells' mean r²SCAN spectrum of independent electrons, raised by that much, where α is 30,000 to 200,000 cm⁻¹. α first reaches 10,000 cm⁻¹ at 4.20 eV and 100,000 cm⁻¹ at 4.70 eV.", "The cells' own indices are 2.294, 2.352, 2.290, 2.340, and those cells' mean density is 5.763 g/cm³."]}, "run_times": ["melt and quench on the learned potential PET-MAD-S 1.6 (99 atoms): 8,583 s on 4 vCPUs (AMD EPYC).", "r²SCAN+rVV10 relaxation in VASP, 6 runs (99 to 102 atoms): 560 to 1,767 s each on 16 vCPUs (AMD EPYC).", "r²SCAN response to a field in VASP, 4 runs (99 to 102 atoms): 986 to 2,922 s each on 16 vCPUs (AMD EPYC, Intel Xeon).", "r²SCAN+rVV10 force constants in VASP, 4 runs (99 to 102 atoms): 623 to 1,098 s each on 16 vCPUs (AMD EPYC).", "r²SCAN+rVV10 elastic constants in VASP, 6 runs (99 to 102 atoms): 1,019 to 1,779 s each on 16 vCPUs (AMD EPYC, Intel Xeon).", "HSE06 levels in VASP, 4 runs (99 to 102 atoms): 227 to 350 s each on 16 vCPUs (AMD EPYC, Intel Xeon).", "r²SCAN optical spectrum in VASP, 4 runs (99 to 102 atoms): 631 to 939 s each on 16 vCPUs (AMD EPYC).", "melt and quench on the learned potential PET-MAD-S 1.6 (with VASP's single points, to correct its pressure), 5 runs (99 to 102 atoms): 3,516 to 11,050 s each on 4 vCPUs (AMD EPYC, Intel Xeon)."]}